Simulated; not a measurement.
{"formula": "BaIn2Se2S2", "space_group": "Cccm", "property": "spin–orbit splittings at the band edges", "method": {"name": "r²SCAN with spin–orbit coupling", "program": "dft", "known_error": "In our tests on 11 semiconductors with no atom heavier than tellurium, r²SCAN's split-off energies were typically 5% under the measured ones (in Carrier and Wei, arXiv:cond-mat/0403409), while its gaps are usually too narrow, and its spin splittings have had only one test against measurement (Sakano et al., arXiv:1205.3005)."}, "notes": ["The bands, and so the gap, were made self-consistent with spin–orbit coupling, with no atom moved.", "The crystal has an inversion, which with time reversal keeps every level twofold, so no band's spins are split.", "The remaining notes are on the crystal's structure and ground state.", "The gap in r²SCAN+rVV10 is typically 20 to 30% too narrow, by our tests."], "values": {"r²SCAN_gap_without_the_coupling_eV": 2.55, "r²SCAN_gap_with_the_coupling_eV": 2.49, "valence_top_at": "Γ", "conduction_bottom_at": "Γ", "valence_spin_splitting_meV": 0, "valence_spin_splitting_coefficient_α_eV_Å": 0, "conduction_spin_splitting_meV": 0, "conduction_spin_splitting_coefficient_α_eV_Å": 0}, "structure": {"cell": {"a": 6.68, "b": 11.146, "c": 11.118}, "sites": [["Ba", "4a", 0, 0, 0.25], ["In", "8l", 0.0035, 0.2711, 0], ["Se", "8k", 0.25, 0.25, 0.3236], ["S", "8l", 0.2212, 0.0834, 0]], "relaxed_in": "r²SCAN+rVV10", "starting_structure": "a calculated one, made by putting other elements into a structure from the Materials Project or the Crystallography Open Database and relaxing it with the learned potential PET-OMat"}, "ground_state": {"method": "r²SCAN+rVV10", "program": "dft", "energy_above_hull_meV_per_atom": 13, "magnetic_order": "none"}, "notes_on_the_results": {"notes": ["Without the coupling, neither edge is a threefold level that lies clear of the other bands, so no split-off energy is given."]}, "run_times": {"this_property": ["r²SCAN single point, 2 runs (14 atoms): 12 s (24 k-points) and 22 s (108 k-points) on 4 vCPUs (AMD EPYC).", "r²SCAN single point with band energies (14 atoms, 24 k-points, bands at 44 k-points): 10 s on 16 vCPUs (AMD EPYC).", "r²SCAN single point with band energies (14 atoms, 24 k-points, bands at 9 k-points): 21 s on 4 vCPUs (AMD EPYC).", "r²SCAN+SOC single point with band energies (14 atoms, 24 k-points, with a search for the band edges over many further k-points): 23 s on 16 vCPUs (AMD EPYC).", "Together these used 12 vCPU-minutes."]}}